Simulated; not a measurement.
{"formula": "HoAl3(BO3)4", "space_group": "R32", "property": "point defect", "of": {"defect": "interstitial H"}, "method": {"name": "r²SCAN supercell at one k-point, searched from several starting structures in PBEsol, corrected for its size, and set against HSE06's band edges", "program": "VASP 6.6.1, with our DFT code for the band edges and the permittivity, and pydefect 0.10.1 for the correction", "known_error": "Hydrogen's levels were 0.07 eV from measured ones on average in eight semiconductors, though in wide gaps it came out deep where a shallow state is also seen; formation energies were 0.5 eV off for Schottky and Frenkel pairs, nearly all in halides, and a like calculation of neutral oxygen vacancies was 0.8 eV off."}, "notes": ["Charges from +1 to −3 were calculated, in a supercell of 120 atoms whose images lie 11.0 Å apart. There, at one mean-value k-point, away from Γ, VASP relaxed 17 defect structures with PBEsol, and then, with r²SCAN, the best at each charge that the defect held. A relaxation stops, often at its first step in the second functional, once it is predicted to gain under 4 meV more in the first or 8 meV in the second, and that gain is counted. One that runs out of steps may have up to 50 meV left. The size correction (after Kumagai and Oba) uses a static permittivity of 9.7 to 11.0 by axis.", "Aligned by the mean electrostatic potential, HSE06's valence-band top lies 0.92 eV below r²SCAN's, and its conduction-band bottom 0.28 eV above r²SCAN's, whose gap is 6.32 eV with the supercell's settings. The 4f electrons of Ho are held in the core, so any band edge, level or trapping that they would bring is left out. Unless it is said below, a deep level stays put while those edges move, so its depth changes by that edge's shift.", "A charge more negative than −1 would be unusual for this defect, and isn't counted. Its last electrons may be trapped on the host's atoms beside it. Whether a charge more negative than −1 is stable isn't known, since that turns on an energy that this method can't give.", "Only its likeliest places were calculated, so a lower one may have been missed. Only the nearest neighbours are listed, so longer bonds may be left out. HSE06 often makes so wide a gap too narrow, by a few tenths of an eV or, in the widest, by over 2 eV, so levels may lie further from one edge or both than is given, and one just inside the true gap may be missed. The edges' error also passes into the formation energies of charged states, and of those with a shallow or localised carrier.", "The remaining notes are on the crystal's structure and ground state.", "Ho is calculated as trivalent, with its 4f electrons held in the core, so their moment and levels are left out. Its PAW file is pslibrary's, regenerated with an added f projector that was set by agreement with VASP.", "The gap in r²SCAN is usually too narrow, but the 4f levels that are left out, above all Pr's and Tb's, can really lie inside a wide gap, and make the real one narrower still."], "caution": "Some of these results are doubtful; see the notes after them.", "values": {"host_band_gap_eV": 7.53, "stable_charges": [1, -1], "further_charges_may_be_stable": true, "transition_levels": [{"charges": "+1/-1", "above_valence_band_eV": 4.57, "below_conduction_band_eV": 2.96}], "formation_energy_with_fermi_level_at_valence_band_top_eV": {"+1": -1.86, "-1": 7.27}, "formation_energy_with_fermi_level_in_mid_gap_eV": 1.9, "growth_for_these_energies": {"favours_the_defect": "most", "chemical_potentials_from_elements_at_0_K_eV": {"H": -0.71}, "in_equilibrium_with": ["H₂ gas at 1000 K and 1 bar"]}}, "structure": {"cell": {"a": 9.276, "c": 7.208}, "sites": [["Ho", "3a", 0, 0, 0], ["Al", "9d", 0.5556, 0, 0], ["B", "3b", 0, 0, 0.5], ["B", "9e", 0.4433, 0, 0.5], ["O", "9e", 0.5916, 0, 0.5], ["O", "9e", 0.8512, 0, 0.5], ["O", "18f", 0.033, 0.2164, 0.1872]], "relaxed_in": "r²SCAN", "starting_structure": "a measured one from the Crystallography Open Database"}, "ground_state": {"method": "r²SCAN", "program": "our DFT code", "energy_above_hull_meV_per_atom": 0, "magnetic_order_without_4f_moments": "none"}, "notes_on_the_results": {"notes": ["The level (+1/−1) takes more than one electron at once (negative U), and there the charge 0 lies 1.15 eV higher.", "At a charge of +1, it has 1 O at 1.02 Å. At a charge of −1, it has 1 B at 1.18 Å, and one O atom has moved 0.7 Å away from it. At a charge of −2, with one unpaired electron and 74% of the atoms' spin on one Ho and one B, it has 1 B at 1.18 Å, and one O atom has moved 0.7 Å away from it. At a charge of −3, it has 1 B at 1.18 Å, and one O atom has moved 0.7 Å away from it.", "The following capture's numbers are only for information, and aren't settled, since the energy of one of its two charges isn't. At a charge of −2 the defect can capture a hole from the valence-band top, which frees 6.83 eV. The atoms then move, by 3.6 amu^½ Å in mass-weighted distance, and give 2.21 eV to phonons, so the emission peaks at 4.62 eV. Of that relaxation, 0.41 eV is the correction for the cell's size, mostly for the ions' polarisation beyond it. The motion and its forces are only those within the cell. By the forces that set off that motion, the phonons' mean energy is 92 meV, and so the Huang–Rhys factor is 24. That makes the band 1.06 eV wide at half its height in the cold, and 1.09 eV at 300 K. The two states' parabolas cross 2.4 eV up, which is the classical barrier to capture without light. Any error in HSE06's gap passes into these energies.", "These numbers aren't settled, and are only for information. With the Fermi level at the valence-band top, the formation energy came out at 14.10 eV at a charge of −2 and 21.53 eV at −3. Counted from the valence-band top, the runs put the level (−1/−2) at 6.83 eV and the level (−2/−3) at 7.43 eV.", "With the Fermi level at the valence-band top, the formation energy is 3.86 eV at a charge of 0. By these runs that charge is never stable.", "H₂ is taken as no richer than at 1000 K and 1 bar, and all else is at 0 K. Steam and hydrogen's other gaseous compounds are counted only as solids at 0 K, so in a crystal that hydrogen reduces easily the true formation energy is higher. With the Fermi level less than 1.86 eV above the valence-band top, or less than 0.26 eV below the conduction-band bottom, its energy is below zero, so it would form until it had pushed the Fermi level back."]}, "run_times": {"this_property": ["Our DFT code, r²SCAN single point (20 atoms, 4×4×4 k-mesh): 17 s on 4 vCPUs (Intel Xeon).", "Our DFT code, HSE06 single point with band energies (20 atoms, 28 k-points, bands at 4 k-points): 47 s on 16 vCPUs (Intel Xeon).", "Our DFT code, r²SCAN single point with band energies (20 atoms, 100 k-points, bands at 4 k-points): 16 s on 4 vCPUs (Intel Xeon).", "Our DFT code, r²SCAN DFPT Γ-point phonons, permittivity and Born charges with their ground state (20 atoms, 4×4×4 k-mesh): 4.5 min on 16 vCPUs (AMD EPYC).", "pydefect, finite-size charge corrections, 21 runs: 2 to 3 s each on 4 vCPUs, summing to 49 s.", "Its runs, timed or not, include those on the perfect crystal, and any on an element, but not those behind its hull of competing phases."]}}